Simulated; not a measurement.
{"formula": "SnF2", "space_group": "P2_12_12_1", "property": "lattice thermal conductivity", "of": {"temperature_K": 300}, "method": {"name": "the phonons' Boltzmann equation with three-phonon, four-phonon and isotope scattering, and wave-like tunnelling between branches, on forces from r²SCAN", "program": "The DFT code, phono3py 4.13 and FourPhonon 1.3, with our own scripts for the force constants", "known_error": "In our tests near 300 K, some in PBEsol, crystals that were too anharmonic for this method or had imaginary modes came out at 0.3 to 4 times the measured value."}, "notes": ["An element's sites are numbered in the order in which the structure lists them.", "Wavevectors q are in the reciprocal axes of the conventional cell.", "The values leave out spin–orbit coupling.", "The remaining notes are on the crystal's structure and ground state.", "A real form can lie above another if it is made at high pressure or temperature. DFT can also misrank two forms, as r²SCAN puts rutile above anatase, and hcp Co above bcc.", "The gap of a halide in r²SCAN is typically 25 to 35% too narrow, by our tests."], "caution": "Some of these results are doubtful; see the notes after them.", "values": {"conductivity_W_per_m_K": null}, "structure": {"cell": {"a": 4.943, "b": 5.164, "c": 8.584}, "sites": [["Sn", "4a", 0.2446, -0.0005, 0.3773], ["F", "4a", 0.0437, 0.6252, 0.4698], ["F", "4a", 0.1039, 0.2637, 0.7159]], "relaxed_in": "r²SCAN", "starting_structure": "a calculated one from the Materials Project"}, "ground_state": {"method": "r²SCAN", "program": "dft", "energy_above_hull_meV_per_atom": 8, "magnetic_order": "none"}, "notes_on_the_results": {"notes": ["The conductivity isn't settled, since at 300 K the calculated widths of its phonons are on average 16.7% of their frequencies, counting none as over 100%, and we trust this perturbation theory only up to 8%. The fitted force constants give no imaginary phonon.", "The solution itself came to 0.58 W/(m K), as a mean over directions. That and the figures below may be far off, and count as no values. In our tests, crystals that were too anharmonic mostly came out at 0.4 to 0.9 times their measured conductivities, but CuI at 4 times. The force constants were fitted to the forces in 118 randomly displaced supercells, with Born charges found by perturbation theory with r²SCAN.", "By direction, the solution came to 0.57 W/(m K) along a, 0.66 along b and 0.53 along c.", "The heat capacity is 2.07 MJ/(m³ K). In displacements as large as classical thermal motion's, the cubic forces are 25% of the harmonic ones. The strongest bonds set that figure, which says little of a loosely held atom. Over all the modes, most of which carry little heat, the phonons' widths are on average 16.7% of their frequencies. Four-phonon collisions make 38% of the scattering of those that carry the heat.", "Half of the heat is carried by phonons below 50 cm⁻¹, and nine tenths below 419, in a spectrum that reaches 509 and whose widest gap runs from 265 to 342. Half is carried by free paths of over 0.46 nm, in modes that hold 11% of the heat capacity. Half is carried by phonons that are faster than 1.2 km/s, and half by those that live longer than 0.47 ps. These medians follow whichever modes still carry the heat, so more scattering can raise them.", "By frequency, in steps of 50 cm⁻¹ from zero, the shares of the heat are 50, 13, 11, 7, 5, 0, 0, 1, 6 and 6%. By branch, counted from the lowest at each wavevector, the first 6 carry 13, 14, 14, 3, 4 and 4%, and the other 30 together 48%.", "These are the 8 modes with the largest shares of the heat on this mesh of 847 wavevectors, each with its number of equivalent wavevectors, its frequency, speed and lifetime, and their joint share: branch 3 at q = (1/11, 1/11, 0), ×4, 22 cm⁻¹, 2.4 km/s, 3.3 ps, 1.5%; branch 3 at q = (0, 1/11, 0), ×2, 14 cm⁻¹, 2.4 km/s, 5.1 ps, 1.3%; branch 3 at q = (1/11, 0, 0), ×2, 12 cm⁻¹, 2.1 km/s, 5.6 ps, 1.2%; branch 2 at q = (1/11, 0, 0), ×2, 11 cm⁻¹, 1.6 km/s, 8.6 ps, 1.1%; branch 2 at q = (0, 1/11, 0), ×2, 10 cm⁻¹, 1.7 km/s, 8.6 ps, 1.1%; branch 1 at q = (1/11, 1/11, 0), ×4, 3 cm⁻¹, 1.8 km/s, 3.2 ps, 0.9%; branch 3 at q = (1/11, 1/11, 1/7), ×8, 23 cm⁻¹, 2.2 km/s, 1.1 ps, 0.8%; branch 3 at q = (0, 0, 1/7), ×2, 11 cm⁻¹, 1.8 km/s, 5.2 ps, 0.8%. The modes nearest Γ also stand for the longer waves that the mesh misses, so their shares, and those of the lowest frequencies, depend on the mesh. The four-phonon rates are sampled at random, so the lifetime and share of a mode that is scattered mostly that way can be far off.", "It would be 28% higher without four-phonon scattering, the same with one isotope of each element, and 1% lower by relaxation times, which treat every collision as resisting the flow. Tunnelling between modes gives 69% of it, or 0.40 W/(m K), which is left out of the shares of the heat above. In grains of 100 nm, whose walls scatter every phonon, it is 0.58 W/(m K), or 100% as much. Of the heat in those grains, tunnelling aside, half is carried below 52 cm⁻¹ and nine tenths below 419, and the lowest three branches carry 40%. With the bulk crystal's tunnelling, the conductivity within such a grain is 0.57 W/(m K) along a, 0.65 along b and 0.52 along c. Tunnelling isn't calculated again for the mean values without four-phonon scattering, with one isotope of each element and in grains, but is held at 0.40 W/(m K).", "By the fitted force constants, the lowest optical mode at Γ is 36 cm⁻¹, with 57% of its kinetic energy on Sn and 43% on F (25% on F1 and 18% on F2); and the lowest mode of the waves that double the cell, at q = (0, 0, 1/2), is 23 cm⁻¹, with 66% of its kinetic energy on F (34% on F2 and 32% on F1) and 34% on Sn. Under 40 cm⁻¹ the fit can be off by tens of cm⁻¹, and can hide a weak instability.", "At 300 K its phonons are strongly damped. Heat then also shifts their frequencies, which is left out, and can change the value by a third or more.", "Its harmonic spectrum, by frozen waves, leaves it unsettled whether any mode is imaginary. The lowest came out at 7i cm⁻¹ at q = (0, 0, 1/3).", "The remaining notes are on the crystal's structure and ground state.", "The crystal lies 8 meV per atom above another structure of this formula, one from our own calculations in space group Pbcn."]}, "run_times": {"this_property": ["Drawing of randomly displaced supercells: 2 s on 4 vCPUs (AMD EPYC).", "r²SCAN single point, 48 runs: from 11 s (36 atoms, 6 k-points) to 23 s (48 atoms, 6 k-points) on 4 vCPUs (AMD EPYC), summing to 15 min.", "r²SCAN single point, 74 runs: from 7 s (60 atoms, 4 k-points) to 21 s (60 atoms, 2×2×2 k-mesh) on 16 vCPUs (AMD EPYC), summing to 14 min.", "r²SCAN DFPT permittivity and Born charges with their ground state (12 atoms, 48 k-points, further k-points of its own for the field's response): 10 s on 16 vCPUs (AMD EPYC).", "phono3py and FourPhonon, phonon Boltzmann transport with three-phonon scattering and randomly sampled four-phonon processes, after a fit of force constants to given forces (12 atoms, 847 three-phonon q-points): 4.6 min on 16 vCPUs (AMD EPYC).", "Together these used 6.1 vCPU-hours."]}}